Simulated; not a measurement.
{"formula": "Sr2Zn3Al4Sn", "space_group": "P-4m2", "property": "orbital make-up of the electronic states", "method": {"name": "r²SCAN, with Löwdin's projections of the states", "program": "our DFT code", "known_error": "In our tests on 61 crystals, our DFT code and VASP agreed within 0.05 eV on a centre and 1 point on a share nine times in ten, but another choice of orbitals often changes a share by 10 to 60% of itself, and typically moves a centre by 0.1 eV, or by 0.3 for an early metal's d and 0.7 for a metal's p."}, "notes": ["Our DFT code projects the states on free atoms' orbitals, made orthogonal by Löwdin's method, and our own script averages over energy, so counts and shares are approximate.", "A shell's centre is the mean energy of the middle 80% of its filled states, over all its element's atoms, and its marks are the means around their 10% and 90% points. Its count includes its share of the bonds, so a formally empty shell has one too.", "In our tests against measurement (in arXiv:1505.05245 and arXiv:2007.11150), r²SCAN put the d states of Zn and Cd 1.6 to 3.2 eV too high.", "Energies are from the Fermi level, and states are counted down to −17 eV. A shell may have gaps between its marks, so its centre is a mean and needn't be a level. Weight in a distant band can pull a mark far out, and the centre too.", "Densities of states are of both spins, and are converged to about 5%, except beside narrow peaks and in dips. Those at the Fermi level are averaged over about 0.1 eV, so beside a steep edge they take in its tail.", "The rest of the states lies in shells that aren't named, such as most elements' outer s, or in no orbital, as between the atoms. Most metals' empty p shells aren't projected on, so their neighbours' counts and shares take in part of that weight.", "The empty d shell of Sr is projected on for the shares, and not for the counts.", "The d shell of Sr is wide enough to take in part of the neighbours' states, so its weight at the Fermi level can be too high.", "These states are calculated without spin–orbit coupling, which would split Sn 5p."], "values": {"filled_shells": {"Zn 3d": {"electrons_per_atom": 9.9, "centre_eV": -7.55, "lower_mark_eV": -7.7, "upper_mark_eV": -7.4}, "Al 3p": {"electrons_per_atom": 2.8, "centre_eV": -2.67, "lower_mark_eV": -7.0, "upper_mark_eV": -0.6}, "Sn 5s": {"electrons_per_atom": 1.3, "centre_eV": -8.12, "lower_mark_eV": -10.1, "upper_mark_eV": -3.2}, "Sn 5p": {"electrons_per_atom": 3.1, "centre_eV": -3.62, "lower_mark_eV": -7.0, "upper_mark_eV": -1.1}}, "states_at_the_fermi_level_per_eV_per_atom": 0.26, "mean_states_per_eV_per_atom_in_ranges_from_the_fermi_level": {"−1.5 to 0 eV": 0.42, "−0.3 to 0 eV": 0.33, "0 to 0.3 eV": 0.21, "0 to 1.5 eV": 0.3}, "shares_at_the_fermi_level_percent": {"Al 3p": 44, "Sr 4d": 26, "Sn 5p": 7, "Sn 5s": 1, "Zn 3d": 1, "the rest": 21}, "states_at_the_fermi_level_per_eV_per_atom_of_its_element": {"Sr 4d": 0.34, "Zn 3d": 0.009, "Al 3p": 0.28, "Sn 5s": 0.034, "Sn 5p": 0.19}}, "structure": {"cell": {"a": 4.349, "c": 11.427}, "sites": [["Sr", "2g", 0, 0.5, 0.2583], ["Zn", "1a", 0, 0, 0], ["Zn", "2g", 0, 0.5, 0.6308], ["Al", "1c", 0.5, 0.5, 0.5], ["Al", "1d", 0, 0, 0.5], ["Al", "2g", 0, 0.5, 0.8533], ["Sn", "1b", 0.5, 0.5, 0]], "relaxed_in": "r²SCAN", "starting_structure": "a calculated one from the Alexandria database"}, "ground_state": {"method": "r²SCAN", "program": "our DFT code", "energy_above_hull_meV_per_atom": 55, "magnetic_order": "none"}, "notes_on_the_results": {"notes": ["Within 1.5 eV of the Fermi level the density of states, per eV and atom and averaged over about 0.1 eV, is highest (0.58) at +1.30 eV. Within 1.5 eV of the Fermi level it is lowest (0.19) at +0.20 eV."]}, "run_times": {"this_property": ["Our DFT code, r²SCAN single point with density of states, 2 runs (10 atoms, 192 k-points, 1,350-point k-mesh for the density of states): 21 s each on 16 vCPUs (AMD EPYC).", "Of these, the runs added for the analysis of the shells (methods run: r²SCAN) used 5.6 vCPU-minutes.", "Of these, the runs added for the analysis of the Fermi level (methods run: r²SCAN) used 5.6 vCPU-minutes.", "A calculation may also rest on runs that weren't added for it."]}}